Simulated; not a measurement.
{"material": "amorphous SiO₂/largely crystalline HfO₂ with an oxide layer of 75% P and 25% Po", "family": "dipole layers between amorphous silica and largely crystalline hafnia", "design": {"dopant": "P", "codopant": "Po", "share": 25}, "added_cations_1e14_per_cm2": {"P": 5.44, "Po": 1.81}, "method": "Learned potentials made this structure. NEP89 quenched the two films, and PET-MAD relaxed them, and then, with every mass set to 25 u, melted the middle of the stack at 5000 K, held it at 3200 K for 4.5 ps, cooled it to 1400 K in 9 ps and then to 100 K, and relaxed it. r²SCAN at 500 eV (PAW, Γ point, dipole correction) then relaxed it for up to 12 steps, towards 0.12 eV/Å. Atoms tagged 0 stayed where the potentials put them, and those tagged 2 moved as one body. The undoped stacks' and crystalline oxides' values were calculated beforehand in the DFT code, with the same PAW files. A threshold shift is the vacuum step of a blank, which is the same stack with a layer of HfO₂, less this stack's. In trials with P alone, no chain of bonds joined the silica to the hafnia in 3 of 16 cells. The shift of such a cell is that of two separate faces with the oxide between them, and not of a bonded gate stack.", "check_against_measurements": "This method missed its check: for six elements, differences between mean shifts were 0.32 V off, where 0.25 was allowed and predicting no change gives 0.44. That supports a large change's direction, and not its size. The other quantities are unchecked. No measured shift was compared for P. No measured shift was compared for Po.", "limits": "There is no silicon channel, gate metal or fixed charge, and the layer was put at the interface by hand. The potentials have no explicit long-range electrostatics. PET-MAD's energies favour large dipoles more than r²SCAN's do, so it probably exaggerates differences between layers. The slab's free faces can set its gap. The melt's height is fixed by an assumed volume for each oxide, which the added thickness mostly repeats.", "note": "This is one small glass. Its step scatters from glass to glass by 0.6 to 1.2 V, depending on the layer, so only the mean of many is a prediction. A state's shares are as the DFT code divides it among the atoms, and another division would give other shares.", "zero_of_the_shifts": "The blank only adds HfO₂ to HfO₂, which should shift nothing, yet its vacuum step lies 0.26 ± 0.05 V from that of the stack with no layer, for an unknown cause. So the zero of these shifts is unsure by about that much, and those from the blank were mostly more negative than the measured ones.", "threshold_shift_of_all_cells_V": {"mean": -1.216, "standard_error": 0.086, "cells": 121, "mean_from_the_stack_with_no_layer": -0.967}, "r2SCAN": {"vacuum_step_hafnia_less_silica_eV": -0.568, "slab_gap_eV": 2.85, "highest_filled_state_shares": {"Si": 0.0, "O": 0.94, "Hf": 0.06, "P": 0.0, "Po": 0.0}, "lowest_empty_state_shares": {"Si": 0.02, "O": 0.43, "Hf": 0.01, "P": 0.02, "Po": 0.52}, "threshold_shift_V": -1.211, "largest_force_left_eV_per_angstrom": 2.652, "dopants": {"P": {"effective_coordination_number": 3.88, "oxygen_bond_angstrom": 1.54, "share_of_its_oxygens_on_Si": 0.35, "share_of_its_oxygens_on_Hf": 0.43}, "Po": {"effective_coordination_number": 3.48, "oxygen_bond_angstrom": 2.084, "share_of_its_oxygens_on_Si": 0.25, "share_of_its_oxygens_on_Hf": 0.5}}, "Si_O_Si_bridges": 42, "oxygens_on_one_Si": 12, "O_O_bonds": 0}, "structure_from_the_learned_potentials": {"cell_angstrom": [10.5, 10.5, 30.0], "elements": "Si O O Si O O O O O O O O O O Si O O O O Si O Si O Si O O O Si O O Si O Si Si O O O O O Si O O Si Si Si Si Si O O O O O O Si Si O O O Si Si Si Si O O O O O O Si Si O O O O O Hf O O Hf Hf O O O Hf Hf O Hf O Hf O O Hf O O O O O O O O O O Hf Hf O Hf O Hf Hf Hf O O Hf O O O O O O O O Hf O O O O O O Hf O O Hf O Hf Hf O Hf O Hf Hf Hf O O O P O P O O P O O P Po O Po O O O O O O P O O O O P O O O", "tags": "011000001100101101111111010100100110011011101011111001101100001100000110122221121212221222111222221221211121111121112211121121211222111122212122111111111111111111111111111", "positions_angstrom": [[5.218, 5.362, 7.945], [2.45, 4.02, 10.033], [8.1, 5.872, 9.651], [4.324, 3.213, 6.056], [1.137, 1.319, 5.872], [6.629, 0.207, 6.074], [0.399, 10.289, 8.026], [4.559, 6.758, 7.386], [3.385, 1.703, 9.3], [2.276, 1.044, 12.054], [2.836, 3.386, 5.414], [2.194, 7.564, 6.602], [1.046, 8.578, 9.893], [7.838, 1.337, 8.191], [2.092, 2.629, 9.293], [0.098, 5.142, 9.832], [4.456, 1.588, 6.185], [9.145, 9.383, 9.777], [3.331, 8.322, 11.17], [0.961, 3.54, 14.229], [5.513, 5.541, 9.535], [4.848, 1.087, 9.547], [4.052, 3.775, 16.211], [3.104, 2.518, 16.227], [0.028, 6.51, 5.453], [0.169, 8.0, 17.401], [10.154, 7.907, 7.607], [1.633, 5.374, 10.233], [5.563, 3.87, 5.18], [4.366, 4.037, 7.478], [0.796, 1.566, 11.74], [4.326, 9.26, 6.233], [7.028, 4.199, 5.882], [9.204, 4.879, 9.046], [1.656, 5.918, 11.792], [3.38, 8.829, 8.598], [7.637, 2.713, 6.09], [4.687, 0.444, 11.05], [4.499, 2.031, 13.186], [1.472, 2.885, 6.15], [2.436, 6.507, 9.408], [7.865, 9.271, 12.009], [3.925, 8.414, 12.656], [0.607, 7.782, 6.283], [6.782, 5.634, 10.556], [0.201, 0.11, 6.404], [8.838, 10.284, 11.095], [2.313, 4.526, 18.963], [1.955, 2.505, 15.055], [10.188, 0.337, 11.867], [3.631, 9.879, 13.291], [1.792, 2.91, 7.742], [9.182, 0.542, 6.093], [2.58, 8.084, 9.785], [7.61, 2.116, 9.548], [9.522, 5.233, 7.503], [5.99, 2.271, 9.674], [0.838, 2.025, 10.167], [10.381, 8.952, 8.839], [7.81, 1.194, 6.59], [5.103, 0.162, 6.626], [3.623, 8.076, 7.172], [8.57, 3.418, 9.398], [8.052, 1.16, 10.779], [5.194, 0.178, 8.234], [0.514, 9.245, 5.569], [6.644, 5.122, 7.177], [0.252, 3.848, 5.677], [9.777, 5.136, 5.916], [3.83, 0.786, 12.406], [5.413, 8.394, 18.628], [8.309, 4.967, 5.194], [7.006, 9.646, 21.157], [5.507, 8.418, 22.996], [5.508, 5.699, 22.811], [2.01, 6.953, 24.393], [2.009, 5.7, 22.811], [4.683, 0.57, 18.428], [8.91, 5.908, 20.585], [5.505, 1.698, 24.384], [8.699, 4.763, 18.867], [3.755, 0.405, 24.749], [3.581, 1.61, 20.818], [7.256, 9.536, 23.281], [0.257, 4.291, 23.299], [2.004, 3.173, 23.002], [5.457, 8.059, 20.607], [7.254, 2.845, 24.819], [9.004, 1.698, 24.387], [9.007, 3.176, 23.006], [6.37, 0.551, 16.525], [9.094, 4.315, 16.791], [5.902, 2.705, 20.2], [7.256, 8.1, 24.815], [2.0, 0.449, 22.798], [9.011, 5.704, 22.817], [9.004, 0.451, 22.798], [2.009, 8.42, 22.995], [3.918, 4.914, 12.248], [0.254, 2.844, 24.82], [5.505, 0.447, 22.797], [5.75, 4.79, 18.53], [3.757, 4.288, 23.291], [1.82, 0.858, 20.611], [0.245, 4.955, 21.113], [7.812, 2.915, 19.523], [3.758, 8.101, 24.814], [2.185, 5.614, 20.694], [5.53, 4.917, 20.504], [5.558, 5.012, 16.587], [7.274, 0.762, 19.193], [3.74, 4.314, 21.271], [5.508, 6.952, 24.394], [5.56, 8.464, 12.645], [1.676, 7.388, 20.233], [9.05, 1.954, 20.638], [7.254, 0.403, 24.754], [3.76, 5.656, 24.766], [6.895, 6.662, 20.628], [4.531, 9.359, 16.534], [9.611, 10.235, 18.752], [3.758, 9.536, 23.277], [7.467, 4.322, 21.168], [1.02, 2.48, 19.687], [7.258, 5.657, 24.771], [9.444, 7.705, 20.055], [9.008, 8.422, 23.003], [4.213, 6.57, 20.453], [8.792, 0.029, 20.573], [5.507, 3.172, 23.0], [0.265, 5.657, 24.774], [2.003, 1.698, 24.386], [10.068, 8.301, 15.039], [5.284, 0.806, 20.449], [8.29, 0.412, 17.392], [0.242, 9.915, 21.145], [0.259, 9.538, 23.279], [0.252, 0.403, 24.754], [9.01, 6.955, 24.4], [0.616, 8.669, 19.274], [7.256, 4.29, 23.296], [8.49, 2.45, 17.58], [3.755, 2.846, 24.815], [0.262, 8.101, 24.813], [2.782, 5.649, 12.867], [4.147, 9.548, 21.136], [1.497, 3.33, 18.516], [10.166, 3.973, 15.025], [6.961, 6.882, 11.607], [9.458, 7.848, 16.476], [9.031, 6.4, 16.376], [8.338, 8.831, 16.785], [4.945, 0.306, 16.975], [5.961, 3.651, 13.349], [0.426, 3.805, 17.578], [0.654, 10.072, 15.108], [7.25, 4.236, 16.003], [0.554, 2.789, 12.807], [3.079, 7.674, 17.73], [5.374, 5.186, 14.356], [6.195, 8.794, 10.137], [6.777, 4.34, 11.536], [4.481, 8.01, 17.449], [9.711, 0.674, 15.86], [2.407, 2.353, 17.683], [1.987, 4.889, 13.966], [3.97, 1.133, 16.064], [6.625, 8.405, 11.484], [1.947, 10.172, 19.138], [5.235, 7.002, 16.558], [3.198, 7.101, 13.413]]}, "structure_after_r2SCAN": {"cell_angstrom": [10.5, 10.5, 30.0], "elements": "Si O O Si O O O O O O O O O O Si O O O O Si O Si O Si O O O Si O O Si O Si Si O O O O O Si O O Si Si Si Si Si O O O O O O Si Si O O O Si Si Si Si O O O O O O Si Si O O O O O Hf O O Hf Hf O O O Hf Hf O Hf O Hf O O Hf O O O O O O O O O O Hf Hf O Hf O Hf Hf Hf O O Hf O O O O O O O O Hf O O O O O O Hf O O Hf O Hf Hf O Hf O Hf Hf Hf O O O P O P O O P O O P Po O Po O O O O O O P O O O O P O O O", "tags": "011000001100101101111111010100100110011011101011111001101100001100000110122221121212221222111222221221211121111121112211121121211222111122212122111111111111111111111111111", "positions_angstrom": [[5.218, 5.362, 7.945], [2.521, 3.957, 10.013], [8.154, 5.895, 9.624], [4.324, 3.213, 6.056], [1.137, 1.319, 5.872], [6.629, 0.207, 6.074], [0.399, 10.289, 8.026], [4.559, 6.758, 7.386], [3.37, 1.623, 9.281], [2.237, 0.696, 11.827], [2.836, 3.386, 5.414], [2.194, 7.564, 6.602], [1.04, 8.551, 9.89], [7.838, 1.337, 8.191], [2.104, 2.573, 9.274], [0.136, 5.08, 9.83], [4.456, 1.588, 6.185], [9.134, 9.38, 9.758], [3.327, 8.179, 11.169], [1.115, 3.347, 14.176], [5.541, 5.57, 9.524], [4.848, 1.055, 9.566], [4.442, 3.474, 15.753], [3.401, 2.322, 16.0], [0.028, 6.51, 5.453], [0.493, 8.038, 17.416], [10.154, 7.907, 7.607], [1.68, 5.298, 10.184], [5.563, 3.87, 5.18], [4.366, 4.037, 7.478], [0.828, 1.437, 11.653], [4.326, 9.26, 6.233], [7.028, 4.199, 5.882], [9.225, 4.861, 9.043], [1.787, 5.78, 11.776], [3.38, 8.829, 8.598], [7.637, 2.713, 6.09], [4.712, 0.389, 11.06], [4.261, 1.951, 13.174], [1.472, 2.885, 6.15], [2.414, 6.471, 9.361], [7.846, 9.284, 11.99], [3.955, 8.325, 12.637], [0.607, 7.782, 6.283], [6.834, 5.648, 10.523], [0.201, 0.11, 6.404], [8.803, 10.284, 11.068], [2.433, 4.543, 18.75], [2.107, 2.351, 15.018], [10.146, 0.305, 11.842], [3.622, 9.756, 13.287], [1.792, 2.91, 7.742], [9.182, 0.542, 6.093], [2.57, 8.048, 9.76], [7.584, 2.125, 9.54], [9.522, 5.233, 7.503], [5.964, 2.266, 9.676], [0.826, 2.003, 10.12], [10.381, 8.952, 8.839], [7.81, 1.194, 6.59], [5.103, 0.162, 6.626], [3.623, 8.076, 7.172], [8.556, 3.421, 9.39], [8.029, 1.164, 10.76], [5.194, 0.178, 8.234], [0.514, 9.245, 5.569], [6.644, 5.122, 7.177], [0.252, 3.848, 5.677], [9.777, 5.136, 5.916], [3.765, 0.663, 12.39], [5.608, 8.31, 18.634], [8.309, 4.967, 5.194], [7.103, 9.546, 21.005], [5.642, 8.278, 22.872], [5.643, 5.558, 22.688], [2.145, 6.813, 24.27], [2.144, 5.559, 22.688], [4.922, 0.392, 18.226], [9.042, 5.588, 20.508], [5.64, 1.558, 24.261], [8.916, 4.574, 18.734], [3.89, 0.264, 24.626], [3.74, 1.353, 20.519], [7.391, 9.395, 23.158], [0.392, 4.15, 23.176], [2.139, 3.033, 22.879], [5.595, 7.802, 20.617], [7.389, 2.705, 24.696], [9.139, 1.558, 24.264], [9.142, 3.036, 22.883], [6.695, 0.613, 16.338], [9.355, 4.216, 16.686], [6.051, 2.455, 20.171], [7.391, 7.959, 24.692], [2.135, 0.309, 22.675], [9.146, 5.564, 22.694], [9.139, 0.311, 22.675], [2.144, 8.28, 22.872], [3.99, 4.734, 12.257], [0.39, 2.704, 24.697], [5.64, 0.307, 22.674], [5.942, 4.416, 18.409], [3.892, 4.148, 23.168], [2.004, 0.699, 20.382], [0.408, 4.747, 20.988], [7.898, 2.776, 19.306], [3.894, 7.961, 24.691], [2.338, 5.418, 20.601], [5.657, 4.69, 20.369], [5.748, 4.82, 16.459], [7.469, 0.66, 19.034], [3.853, 4.107, 21.113], [5.643, 6.811, 24.271], [5.582, 8.399, 12.608], [1.921, 7.256, 20.245], [9.236, 1.921, 20.432], [7.389, 0.263, 24.631], [3.895, 5.516, 24.643], [7.043, 6.45, 20.493], [5.199, 9.159, 16.302], [9.633, 9.914, 18.784], [3.893, 9.396, 23.154], [7.603, 4.124, 21.015], [1.371, 2.371, 19.491], [7.393, 5.516, 24.648], [9.534, 7.415, 19.986], [9.143, 8.282, 22.88], [4.368, 6.34, 20.249], [8.876, 0.03, 20.522], [5.642, 3.032, 22.877], [0.4, 5.517, 24.651], [2.139, 1.558, 24.263], [10.711, 8.328, 15.132], [5.52, 0.552, 20.293], [8.636, 0.291, 17.284], [0.398, 9.802, 21.018], [0.394, 9.398, 23.156], [0.387, 0.263, 24.632], [9.145, 6.814, 24.276], [0.605, 8.401, 19.494], [7.392, 4.15, 23.173], [8.696, 2.322, 17.398], [3.89, 2.705, 24.692], [0.397, 7.96, 24.69], [2.847, 5.538, 12.881], [4.285, 9.37, 20.999], [1.812, 3.235, 18.301], [10.307, 3.804, 14.912], [7.034, 6.888, 11.578], [9.844, 7.799, 16.238], [9.544, 6.32, 16.301], [8.676, 8.73, 16.501], [5.301, 0.192, 16.787], [5.692, 3.771, 13.214], [0.701, 3.514, 17.338], [1.432, 9.719, 16.533], [7.533, 4.305, 15.983], [0.773, 2.667, 12.729], [3.221, 8.156, 17.605], [5.682, 5.338, 14.335], [6.207, 8.78, 10.109], [6.778, 4.377, 11.514], [4.743, 7.999, 17.416], [10.428, 0.432, 16.398], [2.888, 2.356, 17.554], [2.131, 4.749, 13.982], [4.161, 0.864, 15.906], [6.643, 8.388, 11.448], [1.79, 10.076, 18.706], [5.212, 6.698, 16.75], [3.335, 6.93, 13.401]]}, "run_times": ["melt and quench of 2 cells with the learned potential PET-MAD, 64 runs (171 atoms): 2,550 to 6,141 s each on 4 vCPUs (AMD EPYC, Intel Xeon).", "r²SCAN relaxation, 126 runs (171 atoms): 370 to 3,231 s each on 16 vCPUs (AMD EPYC, Intel Xeon).", "HSE06 single point, 4 runs (171 atoms): 713 to 1,000 s each on 16 vCPUs (AMD EPYC)."]}